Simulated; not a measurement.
{"formula": "Zn2MnSiO4(OH)2", "space_group": "P2_1/c", "property": "band gap and magnetic moments under pressure", "method": {"name": "r²SCAN+U (U = 1.7 eV on Mn), from cells of slightly less and more volume with the shape and atoms relaxed, at 0 K", "program": "dft", "known_error": "In our tests of r²SCAN on nine mostly stiff crystals without moments, the gap's dE/d ln V was on average 1.0 eV from the measured one and its dE/dP 7 meV per GPa, though a soft crystal's error per GPa can be many times that, and those tests say nothing of a magnet's slopes."}, "notes": ["The remaining notes are on the crystal's structure and ground state.", "In our tests on oxides of divalent Mn or Ni, the gap in r²SCAN with a U was mostly too narrow, by up to 1.8 eV.", "r²SCAN+U can choose the wrong magnetic order, or give one to a crystal that really has none."], "structure": {"cell": {"a": 11.755, "b": 5.297, "c": 8.177, "beta": 95.6}, "sites": [["Zn", "4e", 0.0801, 0.0649, 0.271], ["Zn", "4e", 0.2498, 0.0609, 0.6062], ["Mn", "4e", 0.4522, 0.7427, 0.3928], ["H", "4e", 0.3632, 0.2798, 0.9075], ["H", "4e", 0.3662, -0.0204, 0.1449], ["Si", "4e", 0.1704, 0.565, 0.4307], ["O", "4e", 0.0646, 0.0744, 0.8203], ["O", "4e", 0.139, 0.6391, 0.96], ["O", "4e", 0.1932, 0.0801, 0.1075], ["O", "4e", 0.2842, 0.5381, 0.3323], ["O", "4e", 0.3843, 0.0901, 0.4885], ["O", "4e", 0.4432, 0.5873, 0.6504]], "relaxed_in": "r²SCAN+U (U = 1.7 eV on Mn)", "starting_structure": "a measured one from the Crystallography Open Database"}, "values": {"gap_slope_with_pressure_meV_per_GPa": -23.8, "gap_slope_with_log_volume_eV": 1.92, "least_direct_gap_slope_with_log_volume_eV": 1.87, "log_moment_slope_with_log_volume": 0.04, "hydrostatic_bulk_modulus_GPa": 80.9}, "ground_state": {"method": "r²SCAN+U", "program": "dft", "energy_above_hull_meV_per_atom": 0, "band_gap_eV": 1.74, "magnetic_order": "antiferromagnetic"}, "notes_on_the_results": {"notes": ["With 2% less and more volume (steps of 0.02 in ln V), and the shape and atoms relaxed, in the same magnetic order, the pressure changes by +1.63 and −1.61 GPa, which is a bulk modulus of 80.9 GPa. Each 1% of volume changes a by 0.53%, b by 0.15% and c by 0.35%, and the angles too.", "The r²SCAN+U gap changes by −36 meV when squeezed and by +41 meV when stretched, so dE/d ln V is 1.92 eV and dE/dP is −23.8 meV per GPa.", "The least direct gap changes by −35 meV when squeezed and by +40 meV when stretched, so its dE/d ln V is 1.87 eV and its dE/dP is −23.1 meV per GPa.", "The integral of the spin density's size, which is 0.41 μB per atom, changes by −0.08% when squeezed and by +0.07% when stretched, so d ln m/d ln V is 0.04."]}, "run_times": {"this_property": ["r²SCAN+U relaxation in a fixed cell, 7 runs (48 atoms, 80 k-points, spin-polarised): from 68 s (4 steps) to 5.7 min (5 steps) on 16 vCPUs, summing to 18 min.", "r²SCAN+U single point with band energies, 3 runs (48 atoms, 80 k-points, spin-polarised): from 40 s (bands at 44 k-points) to 63 s (bands at 45 k-points) on 16 vCPUs, summing to 2.7 min.", "Together these used 5.5 vCPU-hours."]}}